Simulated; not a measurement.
{"material": "amorphous SiO₂/largely crystalline HfO₂ with an oxide layer of 75% W and 25% Na", "family": "dipole layers between amorphous silica and largely crystalline hafnia", "design": {"dopant": "W", "codopant": "Na", "share": 25}, "added_cations_1e14_per_cm2": {"Na": 1.81, "W": 5.44}, "method": "Learned potentials made this structure. NEP89 quenched the two films, and PET-MAD relaxed them, and then, with every mass set to 25 u, melted the middle of the stack at 5000 K, held it at 3200 K for 4.5 ps, cooled it to 1400 K in 9 ps and then to 100 K, and relaxed it. r²SCAN at 500 eV (PAW, Γ point, dipole correction) then relaxed it for up to 12 steps, towards 0.12 eV/Å. Atoms tagged 0 stayed where the potentials put them, and those tagged 2 moved as one body. The undoped stacks' and crystalline oxides' values were calculated beforehand in the DFT code, with the same PAW files. A threshold shift is the vacuum step of a blank, which is the same stack with a layer of HfO₂, less this stack's.", "check_against_measurements": "This method missed its check: for six elements, differences between mean shifts were 0.32 V off, where 0.25 was allowed and predicting no change gives 0.44. That supports a large change's direction, and not its size. The other quantities are unchecked. No measured shift was compared for Na. No measured shift was compared for W.", "limits": "There is no silicon channel, gate metal or fixed charge, and the layer was put at the interface by hand. The potentials have no explicit long-range electrostatics. PET-MAD's energies favour large dipoles more than r²SCAN's do, so it probably exaggerates differences between layers. The slab's free faces can set its gap. The melt's height is fixed by an assumed volume for each oxide, which the added thickness mostly repeats.", "note": "This is one small glass. Its step scatters from glass to glass by 0.6 to 1.2 V, depending on the layer, so only the mean of many is a prediction. A state's shares are as the DFT code divides it among the atoms, and another division would give other shares.", "zero_of_the_shifts": "The blank only adds HfO₂ to HfO₂, which should shift nothing, yet its vacuum step lies 0.26 ± 0.05 V from that of the stack with no layer, for an unknown cause. So the zero of these shifts is unsure by about that much, and those from the blank were mostly more negative than the measured ones.", "threshold_shift_of_all_cells_V": {"mean": -0.614, "standard_error": 0.08, "cells": 126, "mean_from_the_stack_with_no_layer": -0.355}, "r2SCAN": {"vacuum_step_hafnia_less_silica_eV": -1.012, "slab_gap_eV": 2.667, "highest_filled_state_shares": {"O": 0.92, "Si": 0.0, "Hf": 0.06, "W": 0.0, "Na": 0.01}, "lowest_empty_state_shares": {"O": 0.37, "Si": 0.01, "Hf": 0.02, "W": 0.59, "Na": 0.0}, "threshold_shift_V": 0.465, "largest_force_left_eV_per_angstrom": 1.626, "dopants": {"Na": {"effective_coordination_number": 3.66, "oxygen_bond_angstrom": 2.351, "share_of_its_oxygens_on_Si": 0.0, "share_of_its_oxygens_on_Hf": 0.14}, "W": {"effective_coordination_number": 4.13, "oxygen_bond_angstrom": 1.804, "share_of_its_oxygens_on_Si": 0.09, "share_of_its_oxygens_on_Hf": 0.36}}, "Si_O_Si_bridges": 47, "oxygens_on_one_Si": 2, "O_O_bonds": 0}, "structure_from_the_learned_potentials": {"cell_angstrom": [10.5, 10.5, 30.0], "elements": "O O Si Si O O O O O Si O O O Si Si Si O O Si O Si O O Si O Si O Si O O O O O O O Si Si O Si O Si Si Si O O O Si Si O Si O O O O Si O O Si O O O O O O Si O O O O O Si O Hf O O O O Hf Hf Hf O O O O O Hf O Hf O Hf O O O O Hf Hf O O Hf O O O Hf Hf Hf O O O O Hf O O Hf O O Hf Hf O O O O O O O O Hf O Hf O O O O Hf O O O Hf Hf O Hf O O Hf O O W W O O O O O O O O O O O W Na O W O O W O Na O O O W", "tags": "010111000101001111101011001110110110000000100001010000011011101101010011221212221111212121112222121211121222112221121122122111121112122122211212111111111111111111111111111", "positions_angstrom": [[4.548, 9.423, 6.174], [9.822, 3.483, 9.247], [1.286, 8.733, 8.783], [0.617, 2.571, 9.641], [3.732, 1.952, 12.777], [3.321, 0.92, 10.364], [8.358, 1.677, 8.344], [8.595, 7.397, 7.637], [8.01, 4.345, 7.449], [4.403, 6.53, 10.2], [7.079, 8.586, 5.684], [0.373, 1.512, 10.841], [4.397, 6.359, 8.561], [4.321, 5.8, 7.064], [5.593, 8.927, 11.84], [3.388, 0.602, 11.961], [8.945, 8.675, 9.838], [8.02, 4.968, 12.064], [9.274, 5.874, 11.476], [0.946, 1.65, 8.326], [9.379, 7.341, 9.027], [2.76, 8.645, 8.095], [5.903, 1.291, 9.568], [4.141, 3.36, 12.114], [8.089, 6.135, 5.458], [7.242, 4.876, 6.105], [7.166, 9.224, 11.58], [4.382, 1.89, 9.629], [4.722, 10.238, 12.088], [6.336, 0.711, 5.202], [4.822, 8.047, 10.689], [2.846, 6.126, 10.566], [6.229, 2.314, 7.241], [0.965, 7.137, 17.396], [2.831, 4.304, 12.335], [0.662, 1.818, 6.715], [0.393, 9.435, 6.108], [3.767, 2.085, 8.176], [6.037, 2.273, 5.644], [2.039, 2.406, 6.139], [8.977, 3.139, 7.913], [6.831, 1.205, 8.242], [0.684, 10.493, 11.33], [0.237, 0.528, 5.809], [6.647, 10.227, 7.621], [4.456, 2.57, 5.503], [3.451, 2.866, 6.758], [8.727, 8.803, 11.438], [1.895, 8.942, 5.666], [1.877, 4.934, 11.156], [9.952, 2.892, 6.63], [6.951, 3.549, 5.132], [3.434, 4.455, 7.041], [9.718, 8.455, 5.515], [8.378, 7.651, 6.05], [4.439, 3.238, 10.512], [1.69, 3.712, 10.074], [3.227, 8.516, 6.521], [9.807, 9.904, 11.972], [0.347, 5.369, 11.646], [2.398, 0.95, 15.002], [3.613, 6.975, 6.194], [5.597, 3.769, 12.743], [5.578, 5.693, 11.012], [6.135, 9.835, 6.124], [8.945, 6.048, 9.89], [0.512, 7.299, 8.96], [9.092, 7.369, 12.137], [0.296, 9.447, 7.721], [5.799, 5.492, 6.498], [6.4, 5.152, 12.334], [1.245, 9.524, 10.162], [1.367, 0.114, 23.338], [5.202, 8.868, 22.859], [9.132, 6.958, 20.932], [10.498, 0.117, 24.811], [1.129, 7.175, 21.174], [9.204, 1.863, 24.438], [1.366, 7.114, 23.337], [9.204, 8.862, 24.441], [3.906, 6.84, 20.404], [4.438, 2.767, 15.815], [4.526, 5.608, 15.676], [5.682, 9.232, 18.802], [5.247, 7.116, 24.817], [7.883, 6.831, 19.352], [8.059, 0.113, 24.866], [5.216, 5.339, 20.717], [2.479, 1.864, 23.054], [10.346, 5.255, 20.713], [3.9, 3.802, 20.704], [9.952, 6.078, 15.28], [10.499, 7.116, 24.812], [8.058, 3.614, 24.865], [3.951, 8.862, 24.442], [6.615, 7.114, 23.343], [3.424, 1.501, 19.869], [10.451, 5.369, 22.854], [1.966, 0.136, 19.471], [7.727, 1.864, 23.055], [1.427, 5.314, 19.353], [8.895, 0.172, 21.023], [7.794, 3.562, 18.876], [1.366, 3.614, 23.337], [4.994, 8.704, 20.698], [8.058, 7.113, 24.868], [5.247, 0.115, 24.816], [7.728, 5.365, 23.054], [4.892, 0.084, 16.405], [5.129, 2.05, 20.753], [7.729, 8.863, 23.055], [5.247, 3.615, 24.817], [3.951, 5.363, 24.443], [6.277, 1.973, 19.144], [8.304, 8.832, 19.504], [3.952, 1.862, 24.444], [7.528, 0.231, 19.403], [6.391, 7.16, 21.085], [10.452, 8.868, 22.854], [5.201, 5.368, 22.86], [3.169, 9.194, 20.203], [10.498, 3.615, 24.81], [2.806, 3.614, 24.865], [0.925, 1.913, 19.26], [1.157, 3.557, 21.21], [10.064, 1.899, 20.772], [6.369, 3.629, 21.262], [6.616, 0.113, 23.344], [6.058, 0.084, 21.072], [2.582, 10.414, 17.525], [9.1, 3.641, 20.865], [2.807, 0.113, 24.866], [2.122, 7.302, 19.365], [10.451, 1.868, 22.852], [2.48, 8.864, 23.051], [0.955, 0.125, 21.248], [9.203, 5.363, 24.439], [6.615, 3.614, 23.343], [5.2, 1.869, 22.859], [2.352, 3.43, 19.462], [9.125, 5.281, 19.015], [2.806, 7.113, 24.864], [9.963, 8.886, 20.818], [2.479, 5.364, 23.053], [8.549, 7.234, 17.396], [9.002, 0.233, 15.952], [10.013, 7.371, 16.412], [9.849, 9.057, 15.575], [6.104, 7.835, 16.426], [5.579, 8.349, 13.352], [1.937, 0.017, 12.378], [6.478, 5.32, 19.15], [3.427, 6.687, 13.318], [2.579, 2.59, 17.409], [1.952, 4.585, 15.843], [3.686, 4.675, 18.206], [3.637, 7.738, 17.921], [3.839, 8.328, 15.434], [3.535, 4.299, 16.454], [6.702, 2.809, 15.216], [7.923, 3.522, 17.026], [4.693, 7.074, 14.36], [8.064, 0.892, 14.654], [6.192, 5.995, 13.695], [3.31, 1.174, 16.403], [0.726, 8.933, 19.237], [10.065, 3.805, 16.181], [8.803, 1.765, 19.128], [10.202, 1.413, 16.343], [7.884, 10.497, 17.329], [4.83, 8.79, 17.095]]}, "structure_after_r2SCAN": {"cell_angstrom": [10.5, 10.5, 30.0], "elements": "O O Si Si O O O O O Si O O O Si Si Si O O Si O Si O O Si O Si O Si O O O O O O O Si Si O Si O Si Si Si O O O Si Si O Si O O O O Si O O Si O O O O O O Si O O O O O Si O Hf O O O O Hf Hf Hf O O O O O Hf O Hf O Hf O O O O Hf Hf O O Hf O O O Hf Hf Hf O O O O Hf O O Hf O O Hf Hf O O O O O O O O Hf O Hf O O O O Hf O O O Hf Hf O Hf O O Hf O O W W O O O O O O O O O O O W Na O W O O W O Na O O O W", "tags": "010111000101001111101011001110110110000000100001010000011011101101010011221212221111212121112222121211121222112221121122122111121112122122211212111111111111111111111111111", "positions_angstrom": [[4.548, 9.423, 6.174], [9.816, 3.466, 9.258], [1.286, 8.733, 8.783], [0.585, 2.523, 9.655], [3.728, 1.867, 12.778], [3.4, 0.801, 10.382], [8.358, 1.677, 8.344], [8.595, 7.397, 7.637], [8.01, 4.345, 7.449], [4.433, 6.462, 10.204], [7.079, 8.586, 5.684], [0.301, 1.449, 10.834], [4.397, 6.359, 8.561], [4.321, 5.8, 7.064], [5.546, 8.765, 11.958], [3.392, 0.499, 11.987], [8.885, 8.617, 9.872], [8.065, 4.799, 11.945], [9.288, 5.776, 11.421], [0.946, 1.65, 8.326], [9.377, 7.325, 9.027], [2.76, 8.645, 8.095], [5.916, 1.308, 9.571], [4.111, 3.293, 12.14], [8.089, 6.135, 5.458], [7.242, 4.876, 6.105], [7.122, 9.092, 11.706], [4.374, 1.85, 9.635], [4.649, 10.06, 12.243], [6.336, 0.711, 5.202], [4.811, 7.966, 10.733], [2.89, 6.016, 10.583], [6.229, 2.314, 7.241], [2.244, 6.689, 17.864], [2.804, 4.238, 12.378], [0.662, 1.818, 6.715], [0.393, 9.435, 6.108], [3.767, 2.085, 8.176], [6.037, 2.273, 5.644], [2.039, 2.406, 6.139], [8.977, 3.139, 7.913], [6.831, 1.205, 8.242], [0.642, 10.442, 11.346], [0.237, 0.528, 5.809], [6.647, 10.227, 7.621], [4.456, 2.57, 5.503], [3.451, 2.866, 6.758], [8.685, 8.71, 11.481], [1.895, 8.942, 5.666], [1.887, 4.853, 11.168], [9.952, 2.892, 6.63], [6.951, 3.549, 5.132], [3.434, 4.455, 7.041], [9.718, 8.455, 5.515], [8.378, 7.651, 6.05], [4.373, 3.19, 10.528], [1.687, 3.625, 10.101], [3.227, 8.516, 6.521], [9.785, 9.806, 11.993], [0.363, 5.313, 11.626], [3.393, 0.374, 15.499], [3.613, 6.975, 6.194], [5.567, 3.721, 12.725], [5.645, 5.643, 10.998], [6.135, 9.835, 6.124], [8.974, 5.994, 9.842], [0.512, 7.299, 8.96], [9.058, 7.248, 12.121], [0.296, 9.447, 7.721], [5.799, 5.492, 6.498], [6.469, 5.013, 12.286], [1.24, 9.5, 10.174], [2.274, -0.278, 23.849], [6.109, 8.476, 23.37], [10.054, 6.556, 21.373], [11.406, -0.274, 25.322], [2.034, 6.796, 21.684], [10.111, 1.472, 24.949], [2.274, 6.722, 23.848], [10.111, 8.47, 24.952], [4.836, 6.439, 20.982], [5.394, 2.317, 16.202], [5.226, 5.239, 15.903], [6.58, 9.051, 19.385], [6.154, 6.725, 25.328], [8.851, 6.437, 19.766], [8.966, -0.278, 25.377], [6.194, 4.972, 21.236], [3.386, 1.472, 23.565], [11.273, 4.854, 21.213], [4.881, 3.445, 21.052], [11.098, 5.783, 15.768], [11.407, 6.725, 25.322], [8.966, 3.222, 25.376], [4.859, 8.47, 24.953], [7.523, 6.722, 23.854], [4.338, 1.101, 20.442], [11.359, 4.978, 23.364], [2.924, -0.274, 19.96], [8.634, 1.472, 23.566], [2.364, 4.919, 19.888], [9.848, -0.236, 21.529], [8.721, 3.167, 19.415], [2.274, 3.222, 23.848], [5.934, 8.336, 21.246], [8.966, 6.721, 25.378], [6.155, -0.276, 25.326], [8.635, 4.973, 23.565], [5.982, -0.274, 16.911], [6.059, 1.666, 21.251], [8.637, 8.471, 23.566], [6.155, 3.224, 25.328], [4.858, 4.971, 24.954], [7.188, 1.564, 19.628], [9.204, 8.44, 20.006], [4.859, 1.471, 24.955], [8.471, -0.157, 19.929], [7.32, 6.796, 21.588], [11.36, 8.476, 23.365], [6.108, 4.977, 23.37], [4.088, 8.782, 20.766], [11.406, 3.223, 25.32], [3.714, 3.223, 25.376], [1.871, 1.491, 19.73], [2.111, 3.132, 21.7], [11.029, 1.503, 21.273], [7.306, 3.242, 21.767], [7.524, -0.279, 23.854], [7.013, -0.287, 21.632], [3.708, 9.91, 18.063], [10.05, 3.246, 21.409], [3.714, -0.278, 25.376], [3.102, 6.89, 19.919], [11.359, 1.477, 23.363], [3.388, 8.472, 23.562], [1.902, -0.284, 21.736], [10.11, 4.972, 24.95], [7.522, 3.222, 23.854], [6.108, 1.477, 23.37], [3.296, 3.036, 19.905], [10.063, 4.849, 19.505], [3.713, 6.722, 25.375], [10.9, 8.485, 21.303], [3.386, 4.972, 23.564], [9.866, 6.901, 17.967], [10.124, -0.14, 16.506], [11.274, 7.034, 16.928], [11.111, 8.757, 16.167], [7.248, 7.461, 17.395], [5.513, 8.08, 13.422], [1.898, 0.001, 12.392], [7.428, 4.944, 19.65], [3.559, 6.383, 13.988], [3.611, 2.088, 17.901], [2.837, 3.836, 16.127], [4.494, 4.304, 18.526], [4.719, 7.339, 18.538], [4.973, 7.936, 15.978], [4.442, 3.838, 16.782], [7.596, 1.759, 16.347], [8.839, 3.08, 17.572], [5.074, 6.742, 14.596], [9.156, 0.393, 15.18], [6.466, 5.823, 13.691], [4.328, 0.702, 16.889], [1.666, 8.526, 19.696], [10.871, 3.458, 16.541], [9.726, 1.385, 19.682], [11.228, 1.136, 16.854], [8.958, 10.139, 17.853], [5.862, 8.416, 17.715]]}, "run_times": ["melt and quench of 2 cells with the learned potential PET-MAD, 64 runs (171 atoms): 2,325 to 6,696 s each on 4 vCPUs (AMD EPYC, Intel Xeon).", "r²SCAN relaxation, 127 runs (171 atoms): 141 to 1,203 s each on 16 vCPUs (AMD EPYC, Intel Xeon).", "HSE06 single point, 4 runs (171 atoms): 728 to 1,085 s each on 16 vCPUs (AMD EPYC, Intel Xeon)."]}